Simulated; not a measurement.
{"material": "amorphous Si₆₃Ca₁₄Zn₁₂B₁₁ oxide", "nominal_atomic_percent": {"B": 4.1, "Ca": 5.21, "O": 62.76, "Si": 23.46, "Zn": 4.47}, "how_its_cells_were_made": "The learned potential PET-MAD-S 1.6 cooled 6 melts of about 99 atoms (starting temperature 4000 to 4500 K) at 110 to 120 K/ps, with its pressure corrected to DFT's, to 45% of their starting temperature, and then to 300 K in a few ps. VASP, in r²SCAN+rVV10 without spin, then relaxed each glass's atoms and volume at 0 K. Springs kept the hot anions from pairing. So fast a quench leaves more disorder than a real glass has, and the composition may really crystallise or unmix.", "cell": "Number 2 of 6. One cell's values scatter about the glass's.", "atoms_in_the_cell": {"B": 4, "Ca": 5, "O": 61, "Si": 23, "Zn": 4}, "structure": {"method": "A learned potential's quench, last relaxed in r²SCAN+rVV10 by our DFT code.", "cubic_cell_side_angstrom": 11.077, "positions_angstrom": {"B": [[9.12, 0.77, 6.59], [3.7, 4.28, 2.71], [7.98, 4.26, 1.64], [0.43, 6.08, 4.65]], "Ca": [[5.77, 0.85, 6.67], [8.03, 5.27, 10.06], [3.97, 7.9, 2.17], [11.05, 4.48, 2.06], [8.85, 1.52, 3.39]], "O": [[9.32, 8.24, 2.19], [4.95, 0.96, 9.45], [3.41, 3.68, 4.02], [8.08, 10.8, 6.59], [0.62, 7.18, 1.59], [3.69, 4.49, 8.5], [2.68, 2.03, 8.5], [6.2, 1.93, 0.61], [6.43, 10.58, 11.04], [4.7, 8.7, 10.39], [2.28, 3.73, 6.48], [6.1, 4.97, 4.67], [9.09, 4.79, 1.04], [2.49, 4.2, 1.87], [0.51, 0.23, 0.57], [4.1, 5.71, 2.9], [5.45, 7.49, 4.15], [3.75, 10.84, 7.56], [9.71, 7.73, 10.05], [7.36, 10.76, 3.01], [1.03, 8.97, 10.72], [9.71, 5.56, 8.6], [6.04, 5.63, 8.09], [9.62, 1.01, 7.87], [0.73, 6.35, 10.12], [7.31, 8.27, 10.34], [2.83, 7.25, 0.22], [9.11, 10.31, 9.83], [4.85, 3.54, 2.17], [3.28, 7.48, 8.53], [5.96, 3.78, 9.97], [6.77, 4.53, 0.96], [2.2, 10.89, 3.87], [7.49, 1.25, 9.39], [5.53, 10.15, 4.89], [7.41, 8.48, 5.51], [2.69, 10.06, 1.4], [4.65, 0.05, 2.7], [4.7, 2.65, 6.9], [6.07, 8.5, 1.56], [7.97, 3.49, 2.77], [9.94, 8.94, 6.01], [0.56, 6.81, 5.77], [2.68, 1.56, 1.85], [10.46, 2.23, 1.93], [9.44, 1.36, 5.48], [8.27, 8.59, 7.99], [9.9, 1.72, 10.4], [1.23, 5.0, 4.42], [2.56, 10.96, 9.98], [10.6, 6.4, 3.66], [0.38, 8.95, 3.61], [4.76, 6.04, 10.3], [4.94, 8.29, 6.61], [3.69, 5.8, 5.48], [1.48, 9.23, 6.02], [2.94, 8.36, 4.0], [3.91, 3.11, 11.06], [0.21, 7.85, 8.03], [6.2, 1.53, 4.41], [1.16, 2.79, 0.13]], "Si": [[11.01, 1.75, 0.52], [10.61, 6.75, 9.06], [5.51, 3.44, 0.57], [3.45, 0.66, 8.87], [3.05, 0.17, 2.52], [3.38, 3.17, 7.57], [6.24, 0.96, 10.41], [1.7, 10.36, 0.11], [5.79, 8.6, 5.3], [1.8, 9.36, 4.34], [5.96, 0.13, 3.67], [4.93, 5.93, 4.3], [6.11, 9.02, 0.04], [3.87, 7.35, 10.02], [1.22, 7.44, 0.11], [9.06, 0.8, 9.37], [10.7, 7.79, 2.76], [8.63, 8.8, 9.56], [5.12, 4.88, 9.16], [2.64, 4.51, 5.14], [0.23, 8.22, 6.47], [8.43, 9.21, 6.52], [2.61, 2.9, 0.9]], "Zn": [[4.59, 6.46, 7.18], [3.27, 9.05, 7.35], [7.69, 8.99, 2.45], [6.22, 3.35, 3.7]]}}, "density": {"method": "The volume that VASP's r²SCAN+rVV10 gave after the learned potential's quench.", "known_error": "It was 4% from the measured density (root mean square) in 45 oxide glasses and dense films.", "g_per_cm3": 2.6}, "thermal_conductivity": {"method": "Calculated by the harmonic theory of Allen and Feldman, in r²SCAN+rVV10 without spin, by our plane-wave PAW DFT code. That relaxed the cell's atoms again at its volume, to 0.003 eV/Å, and found its force constants by perturbation theory, at 500 eV and Γ. They were interpolated to 4×4×4 wavevectors, with the long-ranged forces of the Born charges. A mode's diffusivity sums its couplings to the others by the heat flux, and we gave that sum's delta function a Gaussian's standard deviation of 1.5 meV, which is four spacings of the lower half of the modes. The modes have Bose–Einstein statistics, and the structure is frozen at every temperature. Anharmonicity, the long free paths of sound waves, any electrons' heat and a film's interfaces are left out.", "known_error": "It usually reads low, and it failed its check on films. For about 55 bulk oxide glasses at room temperature, it gave a median 0.8 of the measured value, and 0.65 to 1.1 for eight in ten. About a quarter of those were measured as diffusivities, which we multiplied by our own heat capacities. For 19 oxide and nitride films the median was 0.8 too, but that range was 0.5 to 1.6, and it predicted the changes between one laboratory's films no better than assuming none. In–Zn and In–Ga–Zn oxides read 0.45 to 0.75, and no oxide of Hf or Zr could be checked. Other temperatures are nearly unchecked, and the cold values can be much lower still, as Si₃N₄'s was at 100 K.", "at_300_k_w_per_m_k": 0.716, "along_x_y_and_z_at_300_k_w_per_m_k": [0.774, 0.611, 0.762], "by_temperature_w_per_m_k": {"100 K": 0.37, "150 K": 0.503, "200 K": 0.596, "250 K": 0.664, "300 K": 0.716, "400 K": 0.787, "500 K": 0.833, "600 K": 0.863}}, "dielectric_response": {"method": "Perturbation theory in r²SCAN+rVV10 by our DFT code, on a shifted 2×2×2 mesh, with the ions' part from the harmonic modes at Γ. One soft mode can dominate that part in a cell.", "known_error": "These weren't themselves checked against measurements. In 356 oxide cells both constants were a median 2% above those of a method in VASP, whose static constant erred by about 25% against measured oxides. That one was 1.6 to 1.8 times too high for five of nine films with much La or Zr, and only 0.4 to 0.6 of the four highest measured constants, those of Nb₂O₅, SrTa₂O₆, LaLuO₃ and a bismuth borate.", "electronic_dielectric_constant": 2.38, "static_dielectric_constant": 5.9, "mean_born_charges_e": {"B": 2.16, "Ca": 2.36, "O": -1.66, "Si": 3.16, "Zn": 1.99}}, "run_times": ["r²SCAN+rVV10 relaxation, perturbation theory with a field and Allen–Feldman sums in our DFT code (97 atoms): 389 s on 16 vCPUs (AMD EPYC)."]}